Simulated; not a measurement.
{"formula": "CeAc2CuS5", "space_group": "Cmc2_1", "property": "Bader charges", "method": {"name": "r²SCAN, with Bader's analysis of the density", "program": "our DFT code", "known_error": "In our tests on over 100 crystals, our DFT code's and VASP's mean charges of an element differed by 0.01 e in the median, and by about 0.3 e at most, in perchlorates, where our DFT code's match a calculation with all the electrons."}, "notes": ["Sites are numbered by element in the order of the structure's list, and are given only where an element's atoms differ by 0.05 e or more.", "A Bader charge is not an oxidation state: in a salt it's usually smaller, and in an alloy it also counts how the atoms share the space.", "Our own script averages the atoms' charges, and gives any maximum of the density on a bond between two like atoms of a non-metal or metalloid to those atoms.", "Electrons between the atoms, as in an electride, count as an atom's unless the density has a maximum there.", "The values leave out spin–orbit coupling.", "The remaining notes are on the crystal's structure and ground state.", "r²SCAN leaves the 4f electron of trivalent Ce at the Fermi level, which can make an insulator a metal. A partly filled 4f shell has several states in r²SCAN, and a calculation can end in one that is up to 0.1 eV per atom above the lowest.", "r²SCAN can give a metal moments that are too large, or that the real one lacks, and can choose the wrong order."], "caution": "The crystal's structure or ground state is in some doubt; see the notes after the results.", "structure": {"cell": {"a": 4.117, "b": 17.024, "c": 12.516}, "sites": [["Ce", "4a", 0, 0.1769, 0], ["Cu", "4a", 0, 0.452, 0.394], ["Ac", "4a", 0, 0.1131, 0.6664], ["Ac", "4a", 0, 0.1225, 0.3184], ["S", "4a", 0, 0.0153, 0.9764], ["S", "4a", 0, 0.2981, 0.6585], ["S", "4a", 0, 0.3174, 0.3398], ["S", "4a", 0, 0.3434, 0.9929], ["S", "4a", 0, 0.4914, 0.7269]], "relaxed_in": "r²SCAN", "starting_structure": "a calculated one from the Alexandria database"}, "values": {"mean_charges_e": {"Ce": 1.84, "Cu": 0.42, "Ac": 2.07, "S": -1.28}, "charges_of_unlike_sites_e": {"S1": -1.15, "S2": -1.34, "S3": -1.28, "S4": -1.36, "S5": -1.28}, "mean_basin_volumes_Å3": {"Ce": 20.0, "Cu": 13.6, "Ac": 23.9, "S": 27.6}}, "ground_state": {"method": "r²SCAN", "program": "our DFT code", "energy_above_hull_meV_per_atom": 10, "magnetic_order": "ferromagnetic", "kind_of_order_is_decided_in_this_method": false}, "notes_on_the_results": {"notes": ["The remaining notes are on the crystal's structure and ground state.", "The magnetic order is undecided, since the lowest states are too close to rank with confidence.", "The magnetic order is in doubt, since the runs that ranked the orders may have filled the orbitals differently.", "The ground state's bands, in r²SCAN, touch or overlap only slightly, and that functional can close a real gap."]}, "run_times": {"this_property": ["Our DFT code, r²SCAN single point with Bader charges (18 atoms, 192 k-points, spin-polarised): 23 min on 16 vCPUs (Intel Xeon)."]}}